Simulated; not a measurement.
{"formula": "SrBi6O4(PO4)4", "space_group": "P-1", "property": "lattice thermal conductivity", "of": {"temperature_K": 300}, "method": {"name": "the phonons' Boltzmann equation with three-phonon, four-phonon and isotope scattering, and wave-like tunnelling between branches, on forces from r²SCAN", "program": "The DFT code, phono3py 4.13 and FourPhonon 1.3, with our own scripts for the force constants", "known_error": "In our test of r²SCAN near 300 K on 7 crystals with such strongly damped phonons, it was typically a factor of 1.4 from the measured value, and mostly too low."}, "notes": ["The conductivity is a mean over directions, for the perfect lattice as it is at 0 K, whether or not that survives to this temperature.", "The force constants were fitted to the forces in 142 randomly displaced supercells, with Born charges found by perturbation theory with r²SCAN.", "The strongest bonds set the cubic forces' share, which says little of a loosely held atom.", "The carriers' medians are weighted by the heat that each mode carries, and that of the free path needn't be the product of the other two. These medians follow whichever modes still carry the heat, so more scattering can raise them.", "Branches are counted from the lowest at each wavevector.", "The phonons' mesh has 175 wavevectors, and a listed mode's share of the heat is that of all its equivalent wavevectors together. The modes nearest Γ also stand for the longer waves that the mesh misses, so their shares, and those of the lowest frequencies, depend on the mesh.", "Tunnelling between branches is in the conductivity, and is left out of the shares of the heat and of the medians.", "An element's sites are numbered in the order in which the structure lists them.", "Wavevectors q are in the reciprocal axes of the conventional cell.", "The vibrations are calculated without spin–orbit coupling, which can shift them with such heavy atoms.", "The remaining notes are on the crystal's structure and ground state.", "With spin–orbit coupling a gap in r²SCAN is usually too narrow, so it needn't be nearer the real one than the gap without."], "caution": "Some of these results are doubtful; see the notes after them.", "structure": {"cell": {"a": 6.979, "b": 7.625, "c": 9.215, "alpha": 107.25, "beta": 93.22, "gamma": 112.18}, "sites": [["Sr", "1a", 0, 0, 0], ["Bi", "2i", 0.1941, 0.6954, 0.6731], ["Bi", "2i", 0.3322, 0.1262, 0.5102], ["Bi", "2i", 0.4352, 0.7892, 0.0837], ["P", "2i", 0.0475, 0.2684, 0.7581], ["P", "2i", 0.3456, 0.3982, 0.2576], ["O", "2i", 0.0477, 0.7891, 0.4142], ["O", "2i", 0.1228, 0.8269, 0.1556], ["O", "2i", 0.1288, 0.261, 0.2782], ["O", "2i", 0.1493, 0.5005, 0.8333], ["O", "2i", 0.2123, 0.1779, 0.76], ["O", "2i", 0.3226, 0.9057, 0.9011], ["O", "2i", 0.353, 0.3261, 0.0844], ["O", "2i", 0.3737, 0.6196, 0.314], ["O", "2i", 0.4449, 0.9702, 0.6343], ["O", "2i", 0.4805, 0.6218, 0.6457]], "relaxed_in": "r²SCAN", "starting_structure": "a measured one from the Crystallography Open Database"}, "values": {"conductivity_W_per_m_K": 1.1, "conductivity_by_axis_W_per_m_K": {"a": 1.2, "b": 1.0, "c": 1.1}, "principal_conductivities_W_per_m_K": [0.9, 1.1, 1.3], "isotopically_pure_conductivity_W_per_m_K": 1.1, "conductivity_in_100_nm_grains_W_per_m_K": 0.98, "conductivity_by_axis_within_one_100_nm_grain_W_per_m_K": {"a": 1.1, "b": 0.9, "c": 0.95}, "frequency_below_which_heat_is_carried_in_100_nm_grains_cm-1": {"50%": 42, "90%": 260}, "percent_of_heat_by_the_lowest_three_branches_in_100_nm_grains": 55, "lattice_thermal_diffusivity_mm2_per_s": 0.5, "isochoric_heat_capacity_MJ_per_m3_K": 2.19, "heat_carriers": {"median_free_path_nm": 12, "median_speed_km_per_s": 1.9, "median_lifetime_ps": 5.8, "percent_of_heat_capacity_that_carries_half_the_heat": 0.52}, "frequency_below_which_heat_is_carried_cm-1": {"50%": 35, "90%": 223}, "percent_of_heat_by_frequency_cm-1": {"0 to 50": 64, "50 to 100": 15, "100 to 150": 6, "150 to 200": 4, "200 to 250": 3, "250 to 300": 1, "300 to 350": 1, "350 to 400": 1, "400 to 450": 1, "450 to 500": 1, "over 500": 4}, "percent_of_heat_by_branch": {"1": 25, "2": 22, "3": 14, "4": 5, "5": 3, "6": 1, "7 to 93": 30}, "modes_that_carry_the_most_heat": [{"branch": 1, "at": "q = (0, 0, 1/5)", "equivalent_wavevectors": 2, "frequency_cm-1": 17, "speed_km_per_s": 2.5, "lifetime_ps": 27, "percent_of_heat": 4.6}, {"branch": 3, "at": "q = (1/7, 0, 0)", "equivalent_wavevectors": 2, "frequency_cm-1": 30, "speed_km_per_s": 4.0, "lifetime_ps": 11, "percent_of_heat": 4.5}, {"branch": 1, "at": "q = (1/7, 0, 0)", "equivalent_wavevectors": 2, "frequency_cm-1": 14, "speed_km_per_s": 2.2, "lifetime_ps": 30, "percent_of_heat": 3.5}, {"branch": 1, "at": "q = (0, 1/5, 0)", "equivalent_wavevectors": 2, "frequency_cm-1": 20, "speed_km_per_s": 2.1, "lifetime_ps": 24, "percent_of_heat": 3.0}, {"branch": 2, "at": "q = (1/7, 0, −1/5)", "equivalent_wavevectors": 2, "frequency_cm-1": 25, "speed_km_per_s": 2.6, "lifetime_ps": 16, "percent_of_heat": 2.6}, {"branch": 3, "at": "q = (1/7, −1/5, 0)", "equivalent_wavevectors": 2, "frequency_cm-1": 40, "speed_km_per_s": 3.6, "lifetime_ps": 6.3, "percent_of_heat": 2.5}, {"branch": 3, "at": "q = (0, 0, 1/5)", "equivalent_wavevectors": 2, "frequency_cm-1": 28, "speed_km_per_s": 3.4, "lifetime_ps": 7.9, "percent_of_heat": 2.4}, {"branch": 1, "at": "q = (0, 1/5, −1/5)", "equivalent_wavevectors": 2, "frequency_cm-1": 20, "speed_km_per_s": 1.9, "lifetime_ps": 21, "percent_of_heat": 2.4}], "heat_capacity_weighted_anharmonic_linewidth_percent_of_frequency": 4.1, "cubic_forces_at_classical_thermal_displacements_percent_of_harmonic": 13, "four_phonon_percent_of_heat_carrying_phonons_scattering": 15, "tunnelling_percent_of_conductivity": 36}, "ground_state": {"method": "r²SCAN", "program": "dft", "energy_above_hull_meV_per_atom": 0, "magnetic_order": "none"}, "notes_on_the_results": {"notes": ["The direction of the lowest principal value lies 40° from c.", "The conductivity would be 13% higher without four-phonon scattering, and unchanged in the relaxation-time approximation.", "Our own correction for the longest sound waves, which phono3py's mesh samples poorly, gives 12% of the conductivity.", "The grains' walls are taken to scatter every phonon. The conductivity in grains includes 0.39 W/(m K) of tunnelling, which was calculated again with the walls' scattering added to the modes' widths. The values by axis within one grain include tunnelling.", "Tunnelling isn't calculated again for the mean values without four-phonon scattering and with one isotope of each element, but is held at 0.39 W/(m K).", "By the fitted force constants, the lowest optical mode at Γ is 42 cm⁻¹, with 96% of its kinetic energy on Bi (64% on Bi3 and 26% on Bi1); and the lowest mode of the waves that double the cell, at q = (0, 1/2, 0), is 33 cm⁻¹, with 78% of its kinetic energy on Bi (32% on Bi1 and 24% on Bi2) and 14% on O. Under 40 cm⁻¹ the fit can be off by tens of cm⁻¹, and can hide a weak instability. A mode can be low because its atoms are heavy, so these shares needn't show which atom is held most loosely.", "At 300 K its phonons are strongly damped. Heat then also shifts their frequencies, which is left out, and can change the value by a third or more.", "A separate calculation of its harmonic spectrum, by frozen waves, found no imaginary mode at its own wavevectors.", "The remaining notes are on the crystal's structure and ground state.", "Without spin–orbit coupling, a wide gap in r²SCAN of an oxide of Bi is typically within about 10% of the measured edge of absorption."]}, "run_times": {"this_property": ["Drawing of randomly displaced supercells: 6 s on 4 vCPUs (AMD EPYC).", "r²SCAN single point, 140 runs: from 10 s (124 atoms, 2 k-points) to 44 s (155 atoms, 6 k-points) on 16 vCPUs (AMD EPYC), summing to 45 min.", "r²SCAN single point, 6 runs (93 atoms, 2 k-points): 23 to 28 s each on 4 vCPUs (AMD EPYC), summing to 2.6 min.", "r²SCAN DFPT permittivity and Born charges with their ground state (31 atoms, 24 k-points, further k-points of its own for the field's response): 35 s on 16 vCPUs (AMD EPYC).", "phono3py and FourPhonon, phonon Boltzmann transport with three-phonon scattering and randomly sampled four-phonon processes, after a fit of force constants to given forces (31 atoms, 175 three-phonon q-points): 40 min on 32 vCPUs (AMD EPYC).", "Together these used 34 vCPU-hours."]}}